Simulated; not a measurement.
{"formula": "Cs2AgCl2F2", "space_group": "Cmce", "property": "a calculation that gave no result", "of": {"calculation": "magnetocrystalline anisotropy", "settings": {"functional": "r2SCAN", "self-consistent": false}}, "method": {"name": "magnetocrystalline anisotropy, for the crystal as relaxed in r²SCAN+rVV10", "program": "dft"}, "notes": ["The remaining notes are on the crystal's structure and ground state.", "Without a U, the gap in r²SCAN+rVV10 of a compound with moments on an open d shell can be several times too narrow.", "r²SCAN+rVV10 can choose the wrong magnetic order, or give one to a crystal that really has none."], "caution": "The crystal's structure or ground state is in some doubt; see the notes after the results.", "structure": {"cell": {"a": 15.732, "b": 6.819, "c": 6.818}, "sites": [["Cs", "8d", 0.3772, 0, 0], ["Ag", "4a", 0, 0, 0], ["Cl", "8d", 0.1564, 0, 0], ["F", "8f", 0, 0.2192, 0.2192]], "relaxed_in": "r²SCAN+rVV10", "starting_structure": "a calculated one, made by putting other elements into a structure from the Materials Project or the Crystallography Open Database and relaxing it with the learned potential PET-OMat"}, "ground_state": {"method": "r²SCAN+rVV10", "program": "dft", "energy_above_hull_meV_per_atom": 8, "magnetic_order": "ferromagnetic", "kind_of_order_is_decided_in_this_method": false}, "notes_on_the_results": {"notes": ["The anisotropy is not settled, since the spins' response to spin–orbit coupling could not be solved in second variation. Self-consistent runs, which don't need that response, weren't made.", "The remaining notes are on the crystal's structure and ground state.", "The magnetic order is undecided, since the lowest states are too close to rank with confidence."]}, "run_times": {"this_calculation": ["r²SCAN single point with force-theorem magnetic anisotropy, stopped by an error (14 atoms, 48 k-points, spin-polarised): 47 s on 16 vCPUs (Intel Xeon).", "r²SCAN single point (14 atoms, 48 k-points, spin-polarised): 60 s on 4 vCPUs (Intel Xeon).", "pymatgen, Ewald sums of magnetic dipoles: 1 s on 4 vCPUs (AMD EPYC).", "Together these used 17 vCPU-minutes."]}}